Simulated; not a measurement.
{"formula": "In4CrCl6", "space_group": "P4/mnc", "property": "relaxed structure and formation energy", "method": {"name": "r²SCAN+U+rVV10 (U = 1 eV on Cr)", "program": "dft", "known_error": "On oxides and halides with a U in our tests, it missed measured formation enthalpies by 0.03 eV per atom and volumes by 2% on average. Its competing phases and elements may have used any of our builds. Put on one zero, their energies agreed within 0.13 meV per atom in nine of ten, but about one magnetic run in fifty ended in another state."}, "notes": ["A learned potential took the relaxation's first steps, and DFT finished it. No distortion of lower symmetry was looked for, except any that an order of spins or orbitals brings, so the crystal may be unstable against one.", "The hull is built from a list of measured and predicted phases of these elements, in the same method. Most of those were relaxed by a learned potential and then loosely by DFT, which in a few left the potential's cell as it was.", "The energies of the metals with a U, and of O₂, F₂ and Cl₂, each have a shift that is fitted to measured formation enthalpies.", "A label such as Cl1 counts that element's sites, in the structure's order.", "The formation energy is relative to fcc In, Cr's fitted energy and Cl₂'s fitted energy.", "Our list of phases has no other structure of this formula, so none was compared.", "In our tests on five chlorides and bromides, the gap in r²SCAN with a U was up to 1.5 eV too narrow.", "r²SCAN+U+rVV10 can choose the wrong magnetic order, or give one to a crystal that really has none."], "caution": "Some of these results are doubtful; see the notes after them.", "values": {"formation_energy_eV_per_atom": -1.044, "energy_above_hull_meV_per_atom": 17, "band_gap_eV": 1.29, "gap_is_direct": false, "least_direct_gap_eV": 1.32, "density_g_per_cm3": 4.07, "volume_Å3_per_atom": 26.87, "magnetic_order": "antiferromagnetic", "kind_of_order_is_decided_in_this_method": true, "net_moment_μB_per_formula_unit": 0.0, "dimensions_of_bonding": 3, "is_polar": false, "nearest_neighbours_Å": {"Cr–Cl": 2.38, "In–Cl": 2.98}, "neighbours": {"In": "6 Cl (2 at 2.98, 2 at 3.17 and 2 at 3.31 Å) and 1 In at 3.36 Å [2 more Cl at 3.70 Å]", "Cr": "6 Cl (2 at 2.38 and 4 at 2.62 Å) [CrCl₆ octahedron]", "Cl1": "1 Cr at 2.38 Å and 4 In at 3.17 Å", "Cl2": "1 Cr at 2.62 Å and 4 In (2 at 2.98 and 2 at 3.31 Å)"}, "shortest_distances_of_other_pairs_Å": {"In–Cr": 3.84}, "lowest_mixture_of_other_formulas": [{"formula": "In7Cl9", "space_group": "Pa-3", "share_of_atoms": 0.646, "formation_energy_eV_per_atom": -1.074, "structure_is_from": "the Materials Project"}, {"formula": "CrCl2", "space_group": "Pnnm", "share_of_atoms": 0.273, "formation_energy_eV_per_atom": -1.346, "structure_is_from": "the Materials Project"}, {"formula": "In", "share_of_atoms": 0.081}], "energy_above_that_mixture_meV_per_atom": 17}, "structure": {"cell": {"a": 8.236, "c": 8.715}, "sites": [["In", "8g", 0.1442, 0.6442, 0.25], ["Cr", "2a", 0, 0, 0], ["Cl", "4e", 0, 0, 0.2734], ["Cl", "8h", 0.1492, 0.2806, 0]], "relaxed_in": "r²SCAN+U+rVV10 (U = 1 eV on Cr)", "before_relaxation": {"source": "a calculated one from the Alexandria database", "space_group": "P4/mnc", "cell": {"a": 8.429, "c": 8.997}, "sites": [["In", "8g", 0.1488, 0.6488, 0.25], ["Cr", "2a", 0, 0, 0], ["Cl", "4e", 0, 0, 0.265], ["Cl", "8h", 0.1439, 0.2746, 0]]}}, "notes_on_the_results": {"notes": ["Through its 6 Cl, In shares faces with 2 Cr, edges with 6 In, and corners with 6 In (In–Cl–In 165 to 173°). Through its 6 Cl, Cr shares faces with 8 In.", "The spins lie 7.3 Å or more apart and hardly couple, so they would be paramagnetic at all but the lowest temperatures.", "Occupations of the d shells' natural orbitals, out of 1 for each spin, with U = 1 eV on Cr: Cr, majority 0.99 × 3, 0.98, 0.26 and minority 0.16, 0.10, 0.04 × 2, 0.03.", "The electrons with a U may settle in several states, and this is the lowest that a search found in this cell.", "The band gap is indirect, from a point near k = (0.33, 0.27, 0.47) to Γ. The least direct gap lies at Γ. Here k is in the reciprocal axes of the conventional cell."]}, "run_times": {"relaxation_and_ground_state": ["The learned potential PET-OMat, first guess at the structure, which DFT may not use (22 atoms): 8 s on 4 vCPUs (AMD EPYC).", "r²SCAN+U+rVV10 single point, 6 runs (spin-polarised): from 10 s (22 atoms, 3×3×3 k-mesh, light settings) to 22 s (44 atoms, 8 k-points, light settings) on 16 vCPUs (Intel Xeon), summing to 84 s.", "r²SCAN+U+rVV10 single point, 2 runs (22 atoms, spin-polarised, light settings): 30 s (3×3×3 k-mesh) and 58 s (16 k-points) on 4 vCPUs (Intel Xeon).", "r²SCAN+U+rVV10 search for the lowest filling of the orbitals, 2 runs (22 atoms, 4 k-points, spin-polarised, light settings): 43 s to 1.9 min each on 4 vCPUs (Intel Xeon).", "r²SCAN+U+rVV10 relaxation, 3 runs (22 atoms, spin-polarised): from 33 s (3×3×3 k-mesh, 7 steps) to 46 s (5×5×5 k-mesh, 2 steps) on 16 vCPUs (Intel Xeon), summing to 2.0 min.", "r²SCAN+U+rVV10 single point with band energies, 3 runs (22 atoms, 5×5×5 k-mesh, spin-polarised): from 49 s (bands at 59 k-points) to 72 s (bands at 32 k-points) on 16 vCPUs (Intel Xeon), summing to 3.1 min.", "Together these used 2.0 vCPU-hours."]}}